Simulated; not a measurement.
{"formula": "MnPd7Bi2As2", "space_group": "I4/mmm", "property": "magnetocrystalline anisotropy and orbital moments", "method": {"name": "r²SCAN with spin–orbit coupling, in the projected form, by second variation, summed by tetrahedra", "program": "dft", "known_error": "On 20 ferromagnetic metals in our tests, given their measured structures and orders, it had the measured easy direction for 16 and the anisotropy constant within a factor of two for 10, but another order can reverse its sign. r²SCAN has no unique form for spins that can tilt. On 60 random magnets with small cells, in the DFT code but with smearing, older PAW data and coarser k-meshes, the spin–orbit part in its multicollinear form, which we trust less, differed from the projected form's by a median of 21%, and had the other sign for 6. In the projected form, second variation came within 10% of self-consistent runs for 56 of the 58 of those that had both."}, "notes": ["With so heavy an element, second variation can be a third off a self-consistent result.", "The anisotropy is for 0 K, and includes the dipolar energy. We haven't tested the orbital moments against measurements.", "An element's sites are numbered as they come in the structure.", "The remaining notes are on the crystal's structure and ground state.", "r²SCAN can give a metal moments that are too large, or that the real one lacks, and can choose the wrong order."], "caution": "The crystal's structure or ground state is in some doubt; see the notes after the results.", "values": {"anisotropy_constant_MJ_per_m3": -0.11, "anisotropy_energy_meV_per_magnetic_atom": -0.16, "easy_plane_at_right_angles_to": "c", "direction_is_clear_of_the_k_point_error": true, "field_that_turns_it_out_of_the_plane_T": 1.3, "spin_magnetisation_T": 0.22, "orbital_moments_μB": {"spins along c": {"Mn": 0.014, "Pd1": 0.008, "As": 0.001}, "spins along [110]": {"Mn": 0.012, "Pd1": 0.008, "As": 0.003}}}, "structure": {"cell": {"a": 3.944, "c": 30.061}, "sites": [["Mn", "2a", 0, 0, 0], ["Pd", "2b", 0, 0, 0.5], ["Pd", "4e", 0, 0, 0.3053], ["Pd", "8g", 0, 0.5, 0.0655], ["Bi", "4e", 0, 0, 0.2116], ["As", "4e", 0, 0, 0.3864]], "relaxed_in": "r²SCAN", "starting_structure": "a calculated one from the Alexandria database"}, "ground_state": {"method": "r²SCAN", "program": "dft", "energy_above_hull_meV_per_atom": 53, "magnetic_order": "ferromagnetic"}, "notes_on_the_results": {"notes": ["Spin–orbit coupling is added to the collinear state by second variation. In r²SCAN the spin moments within atomic spheres are Mn 4.22, Pd1 0.12, Pd3 0.04, As −0.03 μB.", "The spins lie in the plane at right angles to c. Along c they cost 0.162 meV per magnetic atom more, so K = −0.111 MJ/m³, to within about 0.027 from the k-points and how they are summed.", "In meV per magnetic atom, the energy along [110] less that along c is made of −0.086 from spin–orbit coupling in second variation with smearing, +0.014 from removing the smearing and −0.089 from the dipolar fields between the atoms (without a sample's shape). Half the change in each element's spin–orbit energy is Mn +0.094, Pd −0.079, Bi −0.107, As −0.045. That splits what two elements cause together equally between them, and would add up to the first part if second order were exact. Here the shares add up to −0.137, which is far from it, so they are at best a rough guide to which element causes the anisotropy.", "Orbital moments are means over a site's atoms, projected on orthogonalised (Löwdin) atomic orbitals, in second variation, and positive where parallel to the atom's spin.", "It counts as an easy plane, so no magnetic hardness is given.", "The dipolar part is summed over the spin density of the run without spin–orbit coupling. It leaves out each atom's field on itself, taking an atom to be all the points that lie nearest to it.", "In its projected form, r²SCAN sees the spin density only along the direction that is being tested, so a tilt of the spins away from that direction has no exchange field.", "By the DFT code's own check, second variation's spin–orbit part may be off even in sign, through terms of higher order in the coupling or too coarse a k-mesh.", "The finest k-mesh has 5,184 points. The directions' energies are summed on it by tetrahedra, which have no smearing but converge more slowly with the k-mesh. The density, the spin and orbital moments and the elements' shares have a Gaussian smearing of 0.1 eV. The PAW data and the cutoff, of 528 eV, are the defaults of the DFT code.", "The remaining notes are on the crystal's structure and ground state.", "The crystal's relaxation moved far from the starting structure.", "The crystal's relaxation began in space group C2/m with 12 atoms in the primitive cell, and ended within 0.03 Å of the higher symmetry of space group I4/mmm."]}, "run_times": {"this_property": ["r²SCAN single point (12 atoms, 192 k-points, spin-polarised): 44 s on 8 vCPUs (Intel Xeon).", "NumPy and SciPy, dipolar sum over the spin density: 9 s on 8 vCPUs (Intel Xeon).", "r²SCAN single point with force-theorem magnetic anisotropy, continued from the converged state, 2 runs (12 atoms, 192 k-points, spin-polarised): 6.9 min (1,536-point k-mesh for the non-self-consistent bands) and 14 min (5,184-point k-mesh for the non-self-consistent bands) on 8 vCPUs (Intel Xeon).", "Together these used 2.9 vCPU-hours."]}}